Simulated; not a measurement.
{"formula": "Li2Te", "space_group": "Fm-3m", "property": "relaxed structure and ground state", "method": {"name": "vdW-DF2", "program": "VASP 6.6.1", "in_general": "The crystal is relaxed with density functional theory in VASP, a plane-wave PAW code, using vdW-DF2, a nonlocal van der Waals functional, with spin. DFT starts from a learned potential's guess (PET-MAD or PET-OMat) where that lies near the starting structure, and from the starting structure too where the guess goes far. A few collinear magnetic orders are tried wherever a moment survives, and the relaxation keeps the starting symmetry unless such an order lowers it. All this is at 0 K, for perfectly ordered crystals, without zero-point energy, spin–orbit coupling or a Hubbard U. VASP gives the energies, forces and stresses, and our own optimiser moves the atoms and the cell, with the stress corrected for the finite cutoff.", "caveats": ["Spin–orbit coupling, which is left out, may narrow this gap. In our tests on 257 tellurides, pooled over methods from PBE and r²SCAN to hybrids and G₀W₀, it took 0.2 eV off the gap in the median, and up to 0.6."]}, "structure": {"cell": {"a": 6.629}, "sites": [["Li", "8c", 0.25, 0.25, 0.25], ["Te", "4a", 0, 0, 0]], "relaxed_in": "vdW-DF2", "starting_structure": "a measured one from the Crystallography Open Database", "before_relaxation": {"space_group": "Fm-3m", "cell": {"a": 6.504}, "sites": [["Li", "8c", 0.25, 0.25, 0.25], ["Te", "4a", 0, 0, 0]]}}, "values": {"volume_Å3_per_atom": 24.27, "density_g_per_cm3": 3.23, "formation_energy_eV_per_atom": -1.153, "band_gap_eV": 2.69, "least_direct_gap_eV": 3.08, "magnetic_order": "none"}, "measured": ["Measured at an unlisted temperature: a = 6.504 Å (Zintl et al., Zeitschrift für Elektrochemie und angewandte physikalische Chemie 40, 588, 1934; COD 1010875). Cells that old were often given in kX units, and so may be 0.2% too short. The relaxed volume is 5.9% larger."], "notes_on_the_results": {"notes": ["Relaxed Li₂Te: space group Fm-3m, 3 atoms in the primitive cell, 24.27 Å³ per atom, 3.23 g/cm³", "Neighbours: Li has 4 Te at 2.87 Å [LiTe₄ tetrahedron]. Te has 8 Li at 2.87 Å [TeLi₈ cube]. The shortest Li–Li distance is 3.31 Å.", "Formation energy: −1.153 eV per atom, from bcc Li (space group Im-3m) and trigonal Te (space group P3_121).", "Magnetism: no moments survive from a start with parallel spins.", "Band gap (vdW-DF2): 2.69 eV, indirect, from Γ to X. The least direct gap is 3.08 eV, at Γ. Spin–orbit coupling, which is left out, may narrow this gap. In our tests on 257 tellurides, pooled over methods from PBE and r²SCAN to hybrids and G₀W₀, it took 0.2 eV off the gap in the median, and up to 0.6."]}, "run_times": {"this_calculation": ["VASP, vdW-DF2 single point, 2 runs (3 atoms): 10 s (7×7×7 k-mesh) and 16 s (4×4×4 k-mesh, spin-polarised, light settings) on 16 vCPUs.", "The learned potential PET-OMat, finite-difference Hessian to precondition DFT's relaxation (3 atoms): 11 s on 4 vCPUs (AMD EPYC).", "VASP, vdW-DF2 relaxation (3 atoms, 4×4×4 k-mesh, 3 steps): 19 s on 16 vCPUs (AMD EPYC).", "VASP, vdW-DF2 single point with band energies (3 atoms, 5×5×5 k-mesh, bands at 65 k-points): 29 s on 16 vCPUs (AMD EPYC).", "Together these used 20 vCPU-minutes."]}}